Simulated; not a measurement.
{"formula": "LaYAu4", "space_group": "P4/mmm", "property": "Bader charges", "method": {"name": "r²SCAN, with Bader's analysis of the density", "program": "our DFT code", "known_error": "In our tests on over 100 crystals, our DFT code's and VASP's mean charges of an element differed by 0.01 e in the median, and by about 0.3 e at most, in perchlorates, where our DFT code's match a calculation with all the electrons."}, "notes": ["A Bader charge is not an oxidation state: in a salt it's usually smaller, and in an alloy it also counts how the atoms share the space.", "Our own script averages the atoms' charges, and gives any maximum of the density on a bond between two like atoms of a non-metal or metalloid to those atoms.", "Electrons between the atoms, as in an electride, count as an atom's unless the density has a maximum there.", "The values leave out spin–orbit coupling."], "structure": {"cell": {"a": 3.808, "c": 9.255}, "sites": [["La", "1a", 0, 0, 0], ["Y", "1d", 0.5, 0.5, 0.5], ["Au", "2g", 0, 0, 0.3417], ["Au", "2h", 0.5, 0.5, 0.1775]], "relaxed_in": "r²SCAN", "starting_structure": "a calculated one from the Alexandria database"}, "values": {"mean_charges_e": {"La": 1.61, "Y": 1.83, "Au": -0.86}, "mean_basin_volumes_Å3": {"La": 20.1, "Y": 14.5, "Au": 24.9}}, "ground_state": {"method": "r²SCAN", "program": "our DFT code", "energy_above_hull_meV_per_atom": 44, "magnetic_order": "none"}, "run_times": {"this_property": ["Our DFT code, r²SCAN single point with Bader charges (6 atoms, 648 k-points): 10 s on 4 vCPUs (AMD EPYC)."]}}